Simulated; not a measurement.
{"step": "Ti(N(CH3)2)3(Cp)* → Ti(N(CH3)2)3* + (Cp)*", "covered_by": "Ti*, 32 in the cell, or 17.6 a nm²", "abbreviations": {"Cp": "cyclopentadienyl, C5H5"}, "face": "C54-TiSi₂(111)", "about": "Part of a network of reactions for the thermal atomic layer deposition of TiSi2 on itself. The slab was cut from the crystal at rev-vdW-DF2's lattice (a = 4.805, b = 8.267, c = 8.541 Å), and is 6.9 Å thick, with its lowest 42% of atoms held and Si outermost. In rev-vdW-DF2 it had the lowest surface energy of 26 endings of 9 low-index faces that aren't polar, each in its smallest cell, at chemical potentials midway between those of the film's equilibria with its two neighbouring solids. In rev-vdW-DF2's tests of this slab with Cl, CO and an adatom, a finer k-mesh than the energies' moved an energy of adsorption by up to 0.01 eV (1.1%), a wider cell (where the site was the same) by 0.006 eV (0.5%), and more held layers by 0.04 eV (3.5%), where the percentages are of those energies' mean size. The film is taken to be this form of the crystal, though it may grow in another, or be amorphous.", "method": "Plane-wave PAW DFT in our DFT code. rev-vdW-DF2 made the structures and vibrations, from starts that learned potentials proposed, and r²SCAN+rVV10, optB88-vdW and RPBE are single points on those structures. optB88-vdW is close kin to rev-vdW-DF2, so their agreement shows little. RPBE has no dispersion, so it binds large fragments too weakly, to the slab and to each other. A star marks what is adsorbed. Energies are electronic, with no zero-point energy unless they say so. PET-MAD ran with D3 dispersion. The slab is Ti32Si64, with its lowest 40 atoms held, in a cell of 1.82 nm² by 27.5 Å, with a dipole correction. Its k-mesh is 2×2 shifted for structures and 2×2 shifted for energies, which are extrapolated from a Gaussian smearing of 0.2 eV. Each energy had a search for lower electronic states. rev-vdW-DF2's also tested for a magnet, and the other methods have spin only where it found one. In a bond or a structure the slab's atoms are marked (s) and the layer's (l), and z is from the slab's highest atom under the layer alone. Atoms count as bonded within 1.22 times the sum of their covalent radii plus 0.1 Å, and hollows of different stacking aren't told apart. Wavenumbers are with the slab held still, so by the reduced mass the stretch of a bond to one of its atoms is too low, by up to about half where that atom is much the lighter. The layer is held still too, so the stretch of a heavy atom's bond to one of its light atoms can be several times too low. The layer serves as the surface. Its atoms stay near their places in the lowest arrangement found in which all touch the slab, and none of the slab's moves by over about 1.8 Å. Each energy is taken against that layer alone. Whatever the equation names is added to the whole layer. Whether such a layer would form, or last at a process's temperature, isn't tested here. Each reactant and product is at its lowest found, in a cell of its own with the whole layer.", "the_layer_alone_in_rev-vdW-DF2": {"copies_by_their_bonds": {"Ti to 3 Si and 1 Ti": 8, "Ti to 1 Si": 8, "Ti to 2 Si": 8, "Ti to 4 Si and 2 Ti": 8}, "contacts_of_bonding_length_between_copies": {"Ti–Ti": 104}, "it_rebuilds_the_face": "It moves atoms of the slab by up to about 0.9 Å."}, "search": "The learned potential PET-MAD began 32 scans, and refined the lowest. DFT tried 2 of its lowest paths, and a lower one may exist. Moves between sites are taken to be faster than the step.", "known_errors": ["Against 15 barriers of small molecules on Ru, Rh, Ir and NiAl, derived from measurements (three are those of functionals that match molecular beams, one of them RPBE), the mean absolute error was 0.41 eV (46% of the mean size) in rev-vdW-DF2, 0.50 (55%) in r²SCAN+rVV10, 0.35 (39%) in optB88-vdW and 0.16 (18%) in RPBE. On average rev-vdW-DF2 put the 7 from the gas 0.56 eV (77%) too low, the 5 splittings on the surface 0.29 eV (31%) too low and the 3 recombinations 0.28 eV (22%) too high. In rev-vdW-DF2, 29 differences between them of over 0.2 eV (0.87 on average) were 58% off, and 86% had the right sign. So rev-vdW-DF2 missed our pass mark (0.2 eV and 25%, with differences under 50% off and 85% right in sign). RPBE met it. Trends between faces are barely tested. No measured case had a halogen, a precursor or a large ligand, or was on Mo or a silicide.", "In all 26 whole reactions that were checked against tabulated enthalpies (of metal halides, carbonyls and RuO₄), all four methods put the way from the gaseous precursor to the film too far uphill, by a mean 1.6 to 1.9 eV a molecule (47% to 57% of the mean size). Their spread doesn't show this error, and how it's shared among the steps is unknown.", "That check is of clean faces. Among spectators only two values were checked, water's binding among O on Ru and CO's barrier to burning among O on Rh (with 0.44 of a layer, against the measured 0.5), and the mean absolute error was 0.18 eV (20% of the mean size) in rev-vdW-DF2, 0.33 (37%) in r²SCAN+rVV10, 0.18 (21%) in optB88-vdW and 0.27 (30%) in RPBE. These are too few for a pass.", "A lower arrangement may exist. A fragment that is no step's reactant has seldom had such a start.", "Of 161 random states and tops on covered faces, a search twice as long from another seed found one lower by over 0.1 eV for 29 (18%), by 1.12 eV at most, and only a higher one for 25. It found one for 1 of the 2 that had none.", "In 14 random cases with no spin in the narrower cells, VASP's r²SCAN+rVV10 gave the saddles' heights over their two ends within 0.008 eV of this program's on average (1.0% of their mean size), and 0.04 eV at worst."], "outcome": "The top is a saddle that was converged on DFT's forces, with a negative curvature along its mode. DFT relaxations from its two sides gave the structures before and after it. Those could stop at 0.05 eV/Å, so either may be a shelf and no true minimum.", "top_above_the_reactants_eV": {"covered": {"rev-vdW-DF2": 0.06, "r²SCAN+rVV10": -0.03, "optB88-vdW": 0.04, "RPBE": 0.0, "range": "0.09 eV, of values near zero (0.09 eV without RPBE)"}, "clean": {"rev-vdW-DF2": 1.17, "r²SCAN+rVV10": 1.27, "optB88-vdW": 1.17, "RPBE": 1.32}}, "top_above_the_free_molecule_eV": {"covered": {"rev-vdW-DF2": -3.56, "r²SCAN+rVV10": -3.81, "optB88-vdW": -3.54, "RPBE": -0.95, "range": "2.86 eV, 96% of their mean size (0.27 eV without RPBE)", "signs": "agree"}, "clean": {"rev-vdW-DF2": -0.07, "r²SCAN+rVV10": -0.09, "optB88-vdW": -0.21, "RPBE": 1.8}}, "rise_of_the_top_from_the_clean_face_eV": {"rev-vdW-DF2": -3.49, "r²SCAN+rVV10": -3.72, "optB88-vdW": -3.33, "RPBE": -2.75, "range": "0.97 eV, 29% of their mean size (0.39 eV without RPBE)", "signs": "agree"}, "rates": {"about": "By transition-state theory, at kT/h over the highest in free energy of the top and the two sides, with no tunnelling, diffusion or count of equivalent paths. Where two fragments meet, a constant is per site, and is to be multiplied by both coverages. The adsorbate's atoms vibrate harmonically on a rigid slab, with imaginary modes and those under 50 cm⁻¹ raised to that, which understates the entropy of what is loosely bound. They leave out the layer's own vibrations and the entropy of its arrangements. The products apart have no energy here, so no rise to them is counted.", "°C": [200, 300, 400], "forward": {"rev-vdW-DF2_zero_point_change_to_the_top_eV": 0.0, "rev-vdW-DF2_prefactor_over_the_top_at_300_°C_per_s": "7.5e+12", "log10_rate_constant_per_s": {"rev-vdW-DF2": [12.2, 12.3, 12.4], "r²SCAN+rVV10": [13.0, 13.1, 13.1], "optB88-vdW": [12.4, 12.5, 12.6], "RPBE": [12.8, 12.9, 12.9], "range": [0.8, 0.8, 0.7], "range_without_RPBE": [0.8, 0.8, 0.7]}}, "from_the_gas": {"about": "Of an ideal gas that is trapped at every collision, and then either leaves or takes this step, on 15 sites a nm².", "collisions_per_site_and_s_at_10_Pa": [5200.0, 4700.0, 4300.0], "log10_chance_per_collision": {"rev-vdW-DF2": [0.0, 0.0, 0.0], "r²SCAN+rVV10": [0.0, 0.0, 0.0], "optB88-vdW": [0.0, 0.0, 0.0], "RPBE": [0.0, 0.0, 0.0], "range": [0.0, 0.0, 0.0], "range_without_RPBE": [0.0, 0.0, 0.0]}}}, "in_rev-vdW-DF2": {"apart": {"Ti(N(CH3)2)3(Cp)*": "Ti to 2 Ti; N to 1 Ti (×2); C to 1 Ti (×3); H to 1 Ti (×3); C to 3 Ti (×2); C to 2 Ti"}, "along_the_path": {"before": {"eV_against_the_top_on_the_structures_mesh": -0.06, "parting_Ti1–C31_Å": 2.26, "bonded": "Ti to 2 Ti; N to 1 Ti (×2); C to 1 Ti (×3); H to 1 Ti (×3); C to 3 Ti (×2); C to 2 Ti"}, "top": {"eV_against_the_top_on_the_structures_mesh": 0.0, "parting_Ti1–C31_Å": 2.68, "bonded": "Ti to 3 Ti; N to 1 Ti (×2); C to 1 Ti (×3); H to 1 Ti (×3); C to 3 Ti (×2); C to 2 Ti"}, "after": {"eV_against_the_top_on_the_structures_mesh": -0.72, "parting_Ti1–C31_Å": 4.37, "bonded": "Ti to 4 Ti; C to 1 Ti (×4); N to 1 Ti (×2); C to 3 Ti (×2); C to 2 Ti; H to 1 Ti"}}, "at_the_top": {"bonds_to_the_slab_Å": {"Ti1–Ti(l)": [3.09, 3.13, 3.33], "N6–Ti(l)": [2.11], "N24–Ti(l)": [2.14], "C25–Ti(l)": [2.5], "H28–Ti(l)": [2.11], "C29–Ti(l)": [2.31, 2.32, 2.4], "H30–Ti(l)": [2.06], "C31–Ti(l)": [2.22], "C33–Ti(l)": [2.3], "C35–Ti(l)": [2.32, 2.39], "C37–Ti(l)": [2.28, 2.29, 2.57], "H38–Ti(l)": [2.03]}, "own_bonds_Å": {"Ti1–N6": 2.1, "C2–N6": 1.48, "N6–C7": 1.47, "Ti1–N15": 1.96, "C11–N15": 1.46, "N15–C16": 1.45, "Ti1–N24": 2.08, "C20–N24": 1.48, "N24–C25": 1.46, "C25–H28": 1.16, "C29–H30": 1.15, "C29–C31": 1.49, "C31–C33": 1.42, "C33–C35": 1.44, "C29–C37": 1.54, "C35–C37": 1.52, "C37–H38": 1.17}, "bader_charge_e": -2.29, "bader_charges_e": {"Ti1": 1.51, "C2": 0.27, "N6": -1.19, "C7": 0.28, "C11": 0.33, "N15": -1.09, "C16": 0.34, "C20": 0.29, "N24": -1.2, "C25": 0.26, "C29": -0.54, "C31": -0.28, "C33": -0.16, "C35": -0.36, "C37": -0.48}, "work_function_eV": {"the_layer_alone": 3.52, "with_it": 3.06}, "moment_of_the_cell_μB": {"the_layer_alone": 6.02, "with_it": 1.06}, "wavenumbers_cm-1": "45i 49 62 69 82 99 107 117 126 144 152 159 165 177 179 191 194 199 213 216 226 232 239 266 268 278 301 329 336 350 363 411 427 461 480 517 526 553 564 666 700 749 786 857 867 869 874 922 932 988 1010 1012 1017 1033 1038 1040 1053 1054 1064 1081 1101 1103 1108 1112 1114 1127 1175 1179 1188 1216 1237 1295 1340 1344 1368 1382 1387 1392 1404 1408 1410 1413 1421 1426 1430 1434 1436 1441 1444 1458 1481 2160 2312 2335 2837 2844 2861 2863 2866 2871 2876 2880 2908 2932 2934 2938 2946 2951 2973 2995 3004 3011 3059 3109", "sum_of_the_atoms_moments_without_their_signs_μB": {"about": "Some moments are opposed, so a change in the cell's moment may be one of their order.", "the_layer_alone": 6.6, "with_it": 4.2}, "structure_Å": "Ti1 0.00 0.00 4.55; C2 2.58 1.35 5.28; H3 2.42 1.14 6.35; H4 3.08 0.48 4.82; H5 3.28 2.20 5.19; N6 1.31 1.65 4.59; C7 0.77 2.92 5.09; H8 0.65 2.91 6.19; H9 1.44 3.76 4.85; H10 -0.21 3.13 4.63; C11 -0.49 0.55 7.29; H12 -1.24 0.08 7.96; H13 -1.03 1.31 6.68; H14 0.22 1.10 7.94; N15 0.19 -0.43 6.45; C16 0.89 -1.36 7.31; H17 1.37 -2.15 6.72; H18 1.67 -0.85 7.92; H19 0.20 -1.85 8.02; C20 -2.66 -1.16 5.22; H21 -3.71 -1.32 4.90; H22 -2.63 -1.05 6.32; H23 -2.09 -2.06 4.95; N24 -2.08 0.03 4.56; C25 -2.87 1.22 4.80; H26 -3.53 1.12 5.69; H27 -2.27 2.13 4.88; H28 -3.63 1.43 3.95; C29 0.30 -2.43 3.26; H30 -0.54 -1.65 3.16; C31 1.37 -2.29 4.28; H32 1.94 -1.37 4.49; C33 1.80 -3.59 4.65; H34 2.63 -3.83 5.32; C35 1.04 -4.55 3.88; H36 1.04 -5.62 4.16; C37 -0.20 -3.88 3.32; H38 -1.13 -3.97 4.03; Ti(l) -2.62 0.27 2.50; Ti(l) 1.74 1.63 2.52; Ti(l) 0.52 -0.80 1.61; Ti(l) 2.35 -3.12 2.47; Ti(l) -0.10 -3.38 1.10; Ti(l) 0.95 -5.60 1.81; Ti(l) -2.14 -4.69 2.41"}}, "notes": ["Ti(N(CH3)2)3(Cp)* is bound differently on the clean face (N to 1 Si), so the two faces' values are of unlike states.", "Ti(N(CH3)2)3(Cp)* is taken as it lands from the gas, with no full bond from its Ti to the slab. A form with one may be much lower, and may be the one in which it lands on another face.", "Where a top lies below the reactants or the products, the barrier is only the rise to the higher of those."], "doubts": ["Some of these results are doubtful; see the notes after them."], "notes_on_the_results": {"doubts": ["Ti(N(CH3)2)3(Cp)* had the program's warning on its electronic state: changed order.", "In rev-vdW-DF2 1 of 4 starts of Ti(N(CH3)2)3(Cp)* didn't stay as they were. The lowest of those became Ti(cyclo[CCHCHCHCH])(N(CH3)2)3* + H*, 1.24 eV below the given state, which may be short-lived.", "The top had the program's warning on its electronic state: changed order.", "The layer alone has a moment in r²SCAN+rVV10 that differs from rev-vdW-DF2's by over 2 μB, so that energy may include the slab's own magnetism."]}, "run_times": ["a search for a fragment's layers with the learned potential PET-MAD (139 atoms): 6,732 s on 16 vCPUs (AMD EPYC).", "anneals by molecular dynamics, and relaxations with a learned potential, and not DFT (128 atoms): 128 s on one shared H100.", "relaxations with a learned potential, and not DFT (128 atoms): 1 s on one shared H100.", "rev-vdW-DF2 relaxation of a slab in our DFT code, 4 runs (128 atoms): 596 to 873 s each on 16 vCPUs (AMD EPYC).", "rev-vdW-DF2 single point on a slab in our DFT code, with a search for lower electronic states, 4 runs (128 to 166 atoms): 262 to 1,896 s each on 16 vCPUs (AMD EPYC).", "a search for a fragment's poses with the learned potential PET-MAD (166 atoms): 3,162 s on 16 vCPUs (Intel Xeon).", "a search for a step's saddles with the learned potential PET-MAD (166 atoms): 2,315 s on 16 vCPUs (Intel Xeon).", "rev-vdW-DF2 search for a saddle and its ends in our DFT code, with the learned potential PET-MAD choosing the steps (166 atoms): 6,174 s on 16 vCPUs (AMD EPYC).", "r²SCAN+rVV10 single point on a slab in our DFT code, with a search for lower electronic states, 2 runs (128 to 166 atoms): 755 to 1,422 s each on 16 vCPUs (AMD EPYC).", "optB88-vdW single point on a slab in our DFT code, with a search for lower electronic states, 2 runs (128 to 166 atoms): 408 to 455 s each on 16 vCPUs (AMD EPYC, Intel Xeon).", "RPBE single point on a slab in our DFT code, with a search for lower electronic states, 2 runs (128 to 166 atoms): 278 to 878 s each on 16 vCPUs (AMD EPYC).", "rev-vdW-DF2 force constants of an adsorbate by finite differences in our DFT code, 7 runs (166 atoms): 2,778 to 4,325 s each on 16 vCPUs (AMD EPYC, Intel Xeon)."]}